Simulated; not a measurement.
{"formula": "La4Rh7Ga6", "space_group": "Im-3m", "property": "electric field gradients and quadrupole couplings", "method": {"name": "r²SCAN", "program": "dft", "known_error": "In our tests on 74 crystals, 83 quadrupole couplings of various elements lay typically 10% from the measured ones, and within 25% four times in five, though small ones can be far off."}, "caution": "Some of these results are doubtful; see the notes after them.", "values": {"sites": null}, "structure": {"cell": {"a": 8.638}, "sites": [["La", "8c", 0.25, 0.25, 0.25], ["Rh", "2a", 0, 0, 0], ["Rh", "12d", 0.25, 0, 0.5], ["Ga", "12e", 0.3324, 0, 0]], "relaxed_in": "r²SCAN", "starting_structure": "a calculated one from the Alexandria database"}, "ground_state": {"method": "r²SCAN", "program": "dft", "energy_above_hull_meV_per_atom": 91, "magnetic_order": "none"}, "notes_on_the_results": {"notes": ["The gradients are for atoms at rest. Vzz is the tensor's principal value of largest size, in 10²¹ V/m², and η its asymmetry. C_Q is the size of eQVzz/h, for ⁶⁹Ga, which has spin 3/2 and Q = +171 mb (Stone, IAEA, INDC(NDS)-0833, 2021). A site's number counts its element's sites in the structure's order. None is given as a value, since a gradient at Ga didn't settle.", "The gradient at Ga didn't settle, since its Vzz of about +0.24 changes by 0.08 on a coarser mesh of k-points.", "Vzz at other sites: La +8.05, Rh1 0 by symmetry, Rh2 −6.63.", "At another element's site that isn't called unsure, a coarser mesh of k-points may change the gradient by up to a quarter, or by 0.04 × 10²¹ V/m² where it is small."]}, "run_times": {"this_property": ["r²SCAN single point with electric field gradients (17 atoms, 9×9×9 k-mesh): 19 s on 16 vCPUs (Intel Xeon).", "r²SCAN single point with electric field gradients (17 atoms, 7×7×7 k-mesh): 37 s on 4 vCPUs (Intel Xeon).", "Together these used 7.5 vCPU-minutes."]}}